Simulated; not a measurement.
{"formula": "BiRuO4", "space_group": "C2/c", "property": "Mössbauer parameters", "of": {"nucleus": "99Ru"}, "method": {"name": "r²SCAN", "program": "dft", "known_error": "In our tests its isomer shifts missed 11 measured ones by 0.06 mm/s on average, of a range of 1.9."}, "notes": ["The parameters are for atoms at rest. Velocities are for the γ ray of 89.4 keV. The coupling is eQVzz, for the excited level's tabulated quadrupole moment Q of +231 mb (Stone, IAEA, INDC(NDS)-0833, 2021).", "The hyperfine field rests on the calculated magnetic order, leaves out its orbital and dipolar parts, which can be as large, and isn't given as a value. In our tests on two oxides, with parallel spins, it was 0.9 and 2.9 times the measured one.", "The isomer shift is against Ru metal, from the density at the nucleus by a straight line that is fitted to the measured shifts of 11 sites. Four of those are complex ions, which we calculated in salts of our own choice. We haven't compared this nucleus's calculated couplings with measured ones.", "Spin–orbit coupling is left out, which can move the gradients at and beside Bi. In our tests it moved some heavy elements' by next to nothing, and Bi's in Bi₂Se₃ by over half.", "The gradients are those of the magnetic state, whose order, uneven filling of the orbitals or slight distortion can give a site a gradient or an asymmetry that the structure's symmetry forbids.", "The gradient at Ru depends on how its open d shell is filled, which spin–orbit coupling, left out here, can change. In our tests on four salts of Fe with nearly degenerate d orbitals, the splittings were mostly 1.6 to 3 times too large.", "The remaining notes are on the crystal's structure and ground state.", "The magnetic orders were compared without spin–orbit coupling, which is strong on Ru, and can change which is lowest.", "r²SCAN can choose the wrong magnetic order, or give one to a crystal that really has none."], "caution": "The crystal's structure or ground state is in some doubt; see the notes after the results.", "structure": {"cell": {"a": 11.837, "b": 4.838, "c": 5.386, "beta": 105.18}, "sites": [["Bi", "4e", 0, 0.2546, 0.25], ["Ru", "4c", 0.25, 0.25, 0], ["O", "8f", 0.0964, 0.4055, 0.9605], ["O", "8f", 0.1914, 0.0446, 0.6802]], "relaxed_in": "r²SCAN", "starting_structure": "a calculated one from the Open Quantum Materials Database"}, "values": {"sites": {"Ru": {"isomer_shift_mm_per_s": 0.03, "quadrupole_coupling_mm_per_s": -0.22, "Vzz_1e21_V_per_m2": -2.89, "asymmetry": 0.28, "Vzz_axis": "towards a neighbouring O", "contact_hyperfine_field_T": null}}}, "ground_state": {"method": "r²SCAN", "program": "dft", "energy_above_hull_meV_per_atom": 0, "magnetic_order": "antiferromagnetic"}, "notes_on_the_results": {"notes": ["At Ru the calculation gives a contact hyperfine field of size 45.9 T.", "By Löwdin's projections, Ru's d orbitals hold 5.96 electrons, and dxy + dx²−y² − (dxz + dyz)/2 − dz² is +0.03, with z along the axis of Vzz. These counts move charge from anions to cations, so they compare only between sites with like neighbours, and to about 0.03 electron. A positive imbalance makes Vzz more positive, but uneven p orbitals, which aren't counted, often outweigh it.", "The remaining notes are on the crystal's structure and ground state.", "Without a U, the gap in r²SCAN of a compound with moments on an open d shell can be several times too narrow."]}, "run_times": {"this_property": ["r²SCAN single point with electric field gradients (12 atoms, 280 k-points, spin-polarised): 25 s on 16 vCPUs (AMD EPYC).", "r²SCAN single point (12 atoms, 280 k-points, spin-polarised): 31 s on 16 vCPUs (AMD EPYC).", "Together these used 15 vCPU-minutes."]}}